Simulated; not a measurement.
{"formula": "Rb3Ca2CuCl9", "space_group": "C2/m", "property": "band gap", "method": {"name": "HSE06, without phonons or spin–orbit coupling", "program": "dft", "known_error": "In our tests on 44 magnetic insulators of 3d metals, HSE06 missed the measured gap, mostly an edge of absorption, by 0.7 eV on average, and was usually too wide."}, "notes": ["The least direct gap is taken within one spin.", "Excitations within a partly filled d shell can absorb light far below this gap.", "Coordinates of k are in the reciprocal axes of the conventional cell.", "The remaining notes are on the crystal's structure and ground state.", "r²SCAN+rVV10 can choose the wrong magnetic order, or give one to a crystal that really has none."], "caution": "The crystal's structure or ground state is in some doubt; see the notes after the results.", "structure": {"cell": {"a": 12.581, "b": 7.325, "c": 8.935, "beta": 92.81}, "sites": [["Rb", "2a", 0, 0, 0], ["Rb", "4i", 0.3436, 0, 0.3227], ["Ca", "4i", 0.3272, 0, 0.8152], ["Cu", "2c", 0, 0, 0.5], ["Cl", "2b", 0, 0.5, 0], ["Cl", "4e", 0.25, 0.25, 0], ["Cl", "4i", 0.1266, 0, 0.6869], ["Cl", "8j", 0.1018, 0.2416, 0.3633]], "relaxed_in": "r²SCAN+rVV10", "starting_structure": "a calculated one from the Alexandria database"}, "values": {"band_gap_eV": 2.63, "gap_type": "indirect", "valence_top_at": "zone-boundary point k = (0, 0, 0.5)", "conduction_bottom_at": "zone-boundary point k = (1, 0, −0.5)", "least_direct_gap_eV": 2.72, "least_direct_gap_at": "zone-boundary point k = (1, 0, −0.5)", "sizes_of_the_largest_moments_within_atomic_spheres_μB": {"Cu": 0.71}}, "ground_state": {"method": "r²SCAN+rVV10", "program": "dft", "energy_above_hull_meV_per_atom": 39, "band_gap_eV": 0.67, "magnetic_order": "ferromagnetic", "kind_of_order_is_decided_in_this_method": false}, "notes_on_the_results": {"notes": ["Both edges belong to the minority spin.", "The remaining notes are on the crystal's structure and ground state.", "The crystal's relaxation moved far from the starting structure.", "The crystal's relaxation began in space group P-3m1 with 15 atoms in the primitive cell, and didn't keep that symmetry.", "The magnetic order is undecided, since the lowest states are too close to rank with confidence. The spins lie 7.3 Å or more apart and hardly couple, so they would be paramagnetic at all but the lowest temperatures."]}, "run_times": {"this_property": ["HSE06 single point with band energies (15 atoms, 18 k-points, bands at 6 k-points, spin-polarised): 42 s on 16 vCPUs (Intel Xeon)."]}}